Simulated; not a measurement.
{"material": "amorphous SiO₂/largely crystalline HfO₂ with an oxide layer of 75% Ge and 25% Ca", "family": "dipole layers between amorphous silica and largely crystalline hafnia", "design": {"dopant": "Ge", "codopant": "Ca", "share": 25}, "added_cations_1e14_per_cm2": {"Ca": 1.81, "Ge": 5.44}, "method": "Learned potentials made this structure. NEP89 quenched the two films, and PET-MAD relaxed them, and then, with every mass set to 25 u, melted the middle of the stack at 5000 K, held it at 3200 K for 4.5 ps, cooled it to 1400 K in 9 ps and then to 100 K, and relaxed it. r²SCAN at 500 eV (PAW, Γ point, dipole correction) then relaxed it for up to 12 steps, towards 0.12 eV/Å. Atoms tagged 0 stayed where the potentials put them, and those tagged 2 moved as one body. The undoped stacks' and crystalline oxides' values were calculated beforehand in the DFT code, with the same PAW files. A threshold shift is the vacuum step of a blank, which is the same stack with a layer of HfO₂, less this stack's.", "check_against_measurements": "This method missed its check: for six elements, differences between mean shifts were 0.32 V off, where 0.25 was allowed and predicting no change gives 0.44. That supports a large change's direction, and not its size. The other quantities are unchecked. No measured shift was compared for Ca. No measured shift was compared for Ge.", "limits": "There is no silicon channel, gate metal or fixed charge, and the layer was put at the interface by hand. The potentials have no explicit long-range electrostatics. PET-MAD's energies favour large dipoles more than r²SCAN's do, so it probably exaggerates differences between layers. The slab's free faces can set its gap. The melt's height is fixed by an assumed volume for each oxide, which the added thickness mostly repeats.", "note": "This is one small glass. Its step scatters from glass to glass by 0.6 to 1.2 V, depending on the layer, so only the mean of many is a prediction. A state's shares are as the DFT code divides it among the atoms, and another division would give other shares.", "zero_of_the_shifts": "The blank only adds HfO₂ to HfO₂, which should shift nothing, yet its vacuum step lies 0.26 ± 0.05 V from that of the stack with no layer, for an unknown cause. So the zero of these shifts is unsure by about that much, and those from the blank were mostly more negative than the measured ones. This layer's mean shift is negative from the blank and positive from the stack with no layer, so the calculation doesn't show which way it moves a threshold.", "threshold_shift_of_all_cells_V": {"mean": -0.26, "standard_error": 0.087, "cells": 128, "mean_from_the_stack_with_no_layer": 0.005}, "r2SCAN": {"vacuum_step_hafnia_less_silica_eV": -2.44, "slab_gap_eV": 3.113, "highest_filled_state_shares": {"O": 0.94, "Si": 0.05, "Hf": 0.0, "Ge": 0.0, "Ca": 0.0}, "lowest_empty_state_shares": {"O": 0.59, "Si": 0.05, "Hf": 0.09, "Ge": 0.24, "Ca": 0.03}, "threshold_shift_V": 0.534, "largest_force_left_eV_per_angstrom": 0.079, "dopants": {"Ca": {"effective_coordination_number": 4.46, "oxygen_bond_angstrom": 2.343, "share_of_its_oxygens_on_Si": 0.4, "share_of_its_oxygens_on_Hf": 0.5}, "Ge": {"effective_coordination_number": 3.97, "oxygen_bond_angstrom": 1.754, "share_of_its_oxygens_on_Si": 0.62, "share_of_its_oxygens_on_Hf": 0.19}}, "Si_O_Si_bridges": 41, "oxygens_on_one_Si": 15, "O_O_bonds": 0}, "structure_from_the_learned_potentials": {"cell_angstrom": [10.5, 10.5, 29.0], "elements": "O O O O O Si O Si O O O O Si O Si O Si O Si O O O O Si O Si Si Si O Si O O O Si O Si Si O Si Si O O Si O O Si O Si O O O O O O O Si Si O O O O Si O O O O O O Si O O Si O Hf O O O O Hf Hf O O Hf O O Hf O O Hf O Hf O O O O O Hf O Hf O O O O O O O Hf O O O Hf Hf Hf O O Hf O Hf Hf O O O Hf Hf Hf O O O O O O Hf Hf Hf O O Hf O O O O O O Hf Ge Ca O O Ge O O O Ge Ca O Ge O Ge O Ge O O O O O O", "tags": "0001011101010110011000000001011011100000001011011100110001011111101111011222212112112211212122221211222212212112211212122211112221121112111112121111111111111111111111", "positions_angstrom": [[1.98, 3.914, 7.97], [7.871, 2.614, 8.088], [5.545, 5.747, 6.592], [7.332, 5.268, 12.629], [4.013, 0.08, 6.012], [0.289, 10.316, 11.865], [3.804, 6.076, 9.897], [1.03, 4.652, 11.794], [9.98, 6.447, 5.21], [9.173, 10.221, 11.566], [4.756, 4.007, 8.36], [4.114, 1.841, 12.614], [0.583, 4.335, 8.7], [0.068, 3.128, 15.0], [4.756, 0.497, 11.841], [0.914, 9.46, 8.949], [7.845, 2.907, 6.473], [10.326, 3.63, 12.251], [2.36, 10.17, 9.593], [8.814, 4.104, 5.952], [8.344, 1.584, 5.637], [6.611, 7.559, 8.269], [1.002, 4.284, 5.556], [5.262, 9.753, 6.628], [1.362, 9.98, 6.436], [8.335, 0.04, 6.16], [10.143, 5.045, 6.051], [7.791, 0.274, 10.845], [5.351, 8.254, 6.004], [6.617, 3.657, 16.753], [0.561, 0.921, 13.151], [2.798, 0.661, 8.263], [0.964, 6.046, 12.656], [5.615, 9.189, 14.099], [0.698, 8.847, 12.419], [9.176, 7.733, 5.849], [5.084, 4.227, 6.79], [10.095, 8.07, 7.145], [2.203, 3.553, 6.382], [0.196, 9.522, 7.501], [6.27, 3.27, 6.222], [4.989, 9.603, 8.215], [3.95, 3.436, 12.262], [9.394, 0.018, 7.415], [8.296, 1.738, 10.402], [4.848, 4.834, 9.746], [2.123, 1.965, 6.077], [3.811, 7.582, 10.555], [7.296, 9.758, 9.68], [6.29, 5.464, 10.08], [6.756, 10.362, 6.499], [8.835, 9.25, 5.231], [5.326, 8.187, 10.49], [4.518, 10.023, 13.212], [10.26, 2.956, 8.872], [2.582, 0.539, 6.664], [6.294, 7.138, 6.722], [3.88, 0.201, 10.571], [7.734, 7.048, 6.041], [7.036, 2.768, 15.464], [8.505, 4.333, 10.22], [7.614, 5.457, 10.997], [8.254, 6.981, 11.236], [2.392, 3.858, 12.196], [1.398, 0.351, 10.833], [10.331, 5.324, 7.653], [4.61, 3.666, 10.837], [0.898, 4.932, 10.198], [8.723, 2.921, 9.416], [4.746, 4.248, 13.415], [3.7, 4.014, 5.974], [6.066, 8.805, 9.181], [1.842, 1.168, 16.424], [1.788, 7.22, 22.262], [5.285, 0.537, 23.79], [0.037, 0.85, 21.964], [5.284, 3.344, 23.728], [10.431, 4.947, 18.008], [8.788, 1.97, 22.257], [1.902, 0.808, 18.488], [7.532, 4.714, 17.582], [1.785, 0.537, 23.785], [3.447, 3.668, 19.614], [5.274, 4.429, 16.309], [5.289, 8.597, 23.736], [5.288, 7.221, 22.266], [8.506, 1.716, 13.528], [8.815, 9.928, 19.861], [3.538, 9.886, 23.361], [1.904, 7.4, 20.006], [0.039, 9.888, 23.36], [8.67, 4.768, 19.933], [3.537, 0.851, 21.97], [8.788, 5.784, 23.787], [5.282, 5.783, 23.79], [7.041, 8.629, 21.785], [1.386, 3.094, 16.466], [0.037, 6.103, 21.968], [5.225, 0.892, 18.653], [5.298, 7.535, 20.048], [1.786, 5.784, 23.783], [3.537, 6.104, 21.967], [1.784, 3.344, 23.722], [7.036, 6.105, 21.974], [5.367, 2.207, 20.193], [3.53, 3.374, 21.772], [0.034, 4.633, 23.352], [1.857, 9.882, 19.939], [0.037, 8.624, 21.782], [5.165, 4.684, 19.542], [10.473, 3.604, 19.663], [3.533, 4.634, 23.354], [5.286, 1.969, 22.261], [8.742, 2.216, 19.924], [6.514, 2.527, 17.96], [7.038, 9.887, 23.366], [8.778, 0.614, 16.271], [1.786, 1.969, 22.254], [7.023, 8.786, 19.626], [1.79, 8.595, 23.731], [8.786, 3.345, 23.726], [0.032, 3.375, 21.769], [0.073, 8.828, 19.674], [1.606, 6.13, 18.373], [8.913, 0.837, 18.386], [3.66, 10.128, 18.132], [7.035, 3.378, 21.775], [7.037, 0.855, 21.976], [8.789, 8.596, 23.739], [0.166, 2.312, 18.066], [6.724, 10.248, 14.787], [7.035, 4.634, 23.359], [6.866, 3.723, 19.698], [3.65, 8.71, 19.659], [7.54, 7.709, 17.915], [8.792, 0.538, 23.787], [8.781, 6.2, 18.483], [1.714, 2.198, 20.099], [7.003, 10.426, 18.196], [10.458, 7.44, 18.141], [1.718, 4.787, 19.943], [3.546, 8.627, 21.78], [5.292, 9.997, 20.062], [8.788, 7.223, 22.267], [7.793, 6.989, 13.003], [8.318, 8.747, 16.045], [6.346, 8.047, 13.256], [0.093, 10.231, 18.16], [3.342, 7.578, 15.693], [3.573, 2.152, 18.303], [8.772, 7.425, 20.155], [8.727, 7.408, 14.364], [1.77, 7.584, 12.932], [2.664, 0.822, 14.343], [2.948, 7.473, 17.406], [10.117, 2.418, 13.485], [2.953, 3.108, 15.115], [7.75, 1.237, 15.022], [2.864, 8.58, 9.779], [4.104, 4.411, 15.024], [4.778, 8.579, 15.386], [2.095, 8.234, 14.589], [2.517, 4.475, 17.564], [6.399, 0.515, 11.727], [3.346, 5.973, 15.017], [3.315, 7.46, 12.119]]}, "structure_after_r2SCAN": {"cell_angstrom": [10.5, 10.5, 29.0], "elements": "O O O O O Si O Si O O O O Si O Si O Si O Si O O O O Si O Si Si Si O Si O O O Si O Si Si O Si Si O O Si O O Si O Si O O O O O O O Si Si O O O O Si O O O O O O Si O O Si O Hf O O O O Hf Hf O O Hf O O Hf O O Hf O Hf O O O O O Hf O Hf O O O O O O O Hf O O O Hf Hf Hf O O Hf O Hf Hf O O O Hf Hf Hf O O O O O O Hf Hf Hf O O Hf O O O O O O Hf Ge Ca O O Ge O O O Ge Ca O Ge O Ge O Ge O O O O O O", "tags": "0001011101010110011000000001011011100000001011011100110001011111101111011222212112112211212122221211222212212112211212122211112221121112111112121111111111111111111111", "positions_angstrom": [[1.98, 3.914, 7.97], [7.871, 2.614, 8.088], [5.545, 5.747, 6.592], [7.282, 5.088, 12.539], [4.013, 0.08, 6.012], [0.263, 10.174, 11.781], [3.789, 6.017, 9.911], [1.009, 4.531, 11.739], [9.98, 6.447, 5.21], [9.165, 10.062, 11.455], [4.756, 4.007, 8.36], [4.123, 1.71, 12.535], [0.583, 4.335, 8.7], [-0.237, 2.951, 14.859], [4.767, 0.382, 11.759], [0.914, 9.46, 8.949], [7.845, 2.907, 6.473], [10.281, 3.515, 12.131], [2.387, 10.127, 9.565], [8.814, 4.104, 5.952], [8.344, 1.584, 5.637], [6.611, 7.559, 8.269], [1.002, 4.284, 5.556], [5.262, 9.753, 6.628], [1.362, 9.98, 6.436], [8.335, 0.04, 6.16], [10.143, 5.045, 6.051], [7.8, 0.204, 10.792], [5.351, 8.254, 6.004], [6.396, 3.189, 16.434], [0.437, 0.79, 13.059], [2.798, 0.661, 8.263], [0.962, 5.878, 12.674], [5.51, 8.914, 13.926], [0.668, 8.725, 12.392], [9.176, 7.733, 5.849], [5.084, 4.227, 6.79], [10.095, 8.07, 7.145], [2.203, 3.553, 6.382], [0.196, 9.522, 7.501], [6.27, 3.27, 6.222], [4.989, 9.603, 8.215], [3.917, 3.303, 12.182], [9.394, 0.018, 7.415], [8.34, 1.661, 10.381], [4.85, 4.799, 9.744], [2.123, 1.965, 6.077], [3.795, 7.529, 10.532], [7.286, 9.722, 9.623], [6.288, 5.448, 10.013], [6.756, 10.362, 6.499], [8.835, 9.25, 5.231], [5.305, 8.153, 10.477], [4.465, 9.832, 13.065], [10.26, 2.956, 8.872], [2.582, 0.539, 6.664], [6.294, 7.138, 6.722], [3.9, 0.133, 10.482], [7.734, 7.048, 6.041], [6.663, 2.376, 15.068], [8.498, 4.258, 10.182], [7.598, 5.358, 10.93], [8.277, 6.846, 11.213], [2.35, 3.676, 12.05], [1.461, 0.245, 10.872], [10.331, 5.324, 7.653], [4.659, 3.608, 10.818], [0.88, 4.947, 10.182], [8.736, 2.863, 9.399], [4.612, 4.124, 13.387], [3.7, 4.014, 5.974], [6.043, 8.782, 9.168], [1.634, 0.805, 16.08], [1.657, 6.58, 21.872], [5.154, -0.103, 23.4], [-0.094, 0.21, 21.573], [5.153, 2.704, 23.338], [10.395, 4.341, 17.584], [8.657, 1.33, 21.867], [1.773, 0.256, 18.072], [7.424, 4.174, 17.199], [1.654, -0.103, 23.395], [3.332, 3.078, 19.239], [5.031, 4.004, 16.206], [5.158, 7.957, 23.346], [5.158, 6.581, 21.876], [8.374, 1.541, 13.262], [8.681, 9.337, 19.498], [3.407, 9.246, 22.971], [1.751, 6.806, 19.694], [-0.092, 9.248, 22.969], [8.577, 4.188, 19.516], [3.406, 0.211, 21.58], [8.657, 5.145, 23.397], [5.152, 5.143, 23.399], [6.91, 7.989, 21.394], [1.129, 2.727, 16.234], [-0.094, 5.463, 21.577], [5.118, 0.308, 18.227], [5.17, 6.939, 19.665], [1.655, 5.144, 23.393], [3.406, 5.464, 21.577], [1.653, 2.704, 23.332], [6.906, 5.465, 21.584], [5.275, 1.575, 19.802], [3.4, 2.734, 21.382], [-0.096, 3.993, 22.962], [1.723, 9.285, 19.506], [-0.094, 7.984, 21.391], [5.06, 4.082, 19.239], [10.344, 3.052, 19.332], [3.402, 3.994, 22.963], [5.155, 1.33, 21.87], [8.589, 1.632, 19.605], [6.385, 1.988, 17.581], [6.908, 9.247, 22.975], [8.651, 0.392, 15.969], [1.655, 1.329, 21.864], [6.889, 8.177, 19.242], [1.66, 7.955, 23.341], [8.655, 2.706, 23.336], [-0.099, 2.735, 21.379], [-0.066, 8.256, 19.289], [1.522, 5.579, 18.076], [8.792, 0.309, 18.06], [3.521, 9.593, 17.707], [6.904, 2.738, 21.384], [6.906, 0.215, 21.586], [8.658, 7.956, 23.349], [-0.007, 1.751, 17.783], [6.627, 9.955, 14.588], [6.904, 3.995, 22.968], [6.754, 3.13, 19.346], [3.514, 8.126, 19.234], [7.422, 7.123, 17.548], [8.661, -0.102, 23.397], [8.681, 5.628, 18.053], [1.614, 1.598, 19.712], [6.914, 9.825, 17.778], [10.373, 6.85, 17.776], [1.574, 4.206, 19.624], [3.415, 7.988, 21.39], [5.161, 9.394, 19.615], [8.658, 6.583, 21.877], [7.759, 6.779, 12.941], [8.16, 8.485, 15.881], [6.272, 7.773, 13.129], [-0.068, 9.655, 17.753], [3.27, 7.315, 15.585], [3.477, 1.584, 17.924], [8.647, 6.808, 19.757], [8.703, 7.149, 14.295], [1.722, 7.438, 12.877], [2.549, 0.576, 14.052], [2.932, 7.051, 17.314], [9.969, 2.271, 13.298], [2.663, 2.846, 14.849], [7.606, 0.958, 14.71], [2.855, 8.519, 9.74], [3.844, 4.125, 14.945], [4.722, 8.263, 15.229], [2.041, 8.057, 14.543], [2.485, 3.96, 17.317], [6.406, 0.414, 11.688], [3.082, 5.689, 14.996], [3.282, 7.39, 12.096]]}, "run_times": ["melt and quench of 2 cells with the learned potential PET-MAD, 64 runs (166 atoms): 2,285 to 4,811 s each on 4 vCPUs (AMD EPYC, Intel Xeon).", "r²SCAN relaxation, 128 runs (166 atoms): 95 to 694 s each on 16 vCPUs (AMD EPYC, Intel Xeon).", "HSE06 single point, 4 runs (166 atoms): 393 to 558 s each on 16 vCPUs (AMD EPYC)."]}